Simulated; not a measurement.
{"series": "H beside an impurity on one Ga site of GaN (at Ga120) in a stack of Si₃N₄ on the polar faces of GaN, by the impurity", "what_changes": "the impurity", "about": "These values are gathered from the members' own records, and the series may have further members that aren't given here. A pair of members is compared in the methods that have both. The methods disagree on it if two put it in opposite orders, each by more than any stated margin, and it's otherwise too close to tell if one is within that margin. Signs are counted likewise. A percentage is null where the mean size is within the margin. Agreement between methods doesn't show that they're right.", "quantities": [{"quantity": "the binding energy against the free atoms or radicals, in eV, with the Fermi level at mid-gap in GaN", "methods_and_checks": ["Plane-wave PAW DFT, with waves that fade out about a cutoff of 510 eV and end at 561, the one k-point (¼, ¼, ¼) and 0.01 eV of Gaussian smearing. The meta-GGA r²SCAN and the screened hybrid HSE06 each relaxed all the atoms, at a fixed lattice. The learned potential PET-MAD proposed the forms. Each defect is in its lowest held charge, and a group such as OH is whole unless a note says otherwise. A layer's band edges are calculated apart, in the same functional on a k-mesh, and lined up by the potential at its inner atoms. They are the bulk material's, and lack a thin layer's confinement, though a monolayer's are those of the lone sheet. A crystal's have r²SCAN's shift from spin–orbit coupling, which nothing else has, and a glass's lie in the tails of its bands. Against 10 measured activation energies of H₂'s reaction with dangling bonds and of the H's loss, with zero-point terms, HSE06 was 0.35 eV off on average (16% of their size). That missed our marks, but beat predicting no change between like cases. The others' mean misses were: HISS 0.36 eV (17%), r²SCAN 0.39 eV (18%). At the Si and Ge of a channel, its barriers counted from H₂ in the gas were on average 0.33 eV too low (21%), and its energies to free an H atom 0.48 eV too high (18%). Some of the measured barriers count from H₂ dissolved in the oxide, which could move that first error by 0.1 eV (6%) either way. Those are all in Si, SiGe, SiC or SiO₂, and no other material's, passivant's or step's energy was checked. r²SCAN's anharmonic X–H stretches were on average 2.6% from 12 measured ones, some of them on free surfaces. That failed our check, as it did no better between like cases than predicting no change. Against 10 measured levels of dangling bonds at Si and SiC under SiO₂, HSE06 was 0.58 eV off on average (28% of the gap). That failed our check, as it did no better between like cases than predicting no change. On Si its +1/0 levels were on average 0.31 eV too low (28%), and its 0/−1 levels 0.13 eV too high (12%). On SiC those of a C adatom over a second-layer C, which may not be the measured centre, were 2.01 eV too high (62%). On the hollow site, which was tried afterwards, its +1/0 level was 0.43 eV too low (13%), and its 0/−1 level 0.92 eV too high (28%). Against 46 measured levels of main-group defects in bulk crystals, placed in the middle of such stacks' channels, HSE06 gave a value for 43, and was 0.13 eV off on average (7% of the gap). That missed our marks, but beat predicting no change between like cases. Against 24 measured levels of transition metals placed likewise, HSE06 was 0.18 eV off on average (13% of the gap). That passed our check. Against 9 measured levels in insulators, which are less surely assigned, HSE06 gave a value for 7, and was 0.54 eV off on average (8% of the insulator's calculated gap), mostly too low. That missed our marks, but beat predicting no change between like cases. Against 36 measured valence offsets at insulators, HSE06 was 0.73 eV off on average (36% of their size), mostly too low. That missed our marks, but beat predicting no change between like cases. HSE06's isotropic hyperfine couplings were a median of 22% from 9 measured ones. That missed our marks, but beat predicting no change between like cases. For Si₃N₄ on the polar faces of GaN, the HSE06 barrier for holes from amorphous Si₃N₄ into GaN, at its (0001) face, is 0.10 eV (23%) over the median of 4 laboratories' measurements, which span 1.6 eV. For Si₃N₄ on the polar faces of GaN, the HSE06 barrier for holes from GaN into amorphous Si₃N₄, at its (000-1) face, is 0.51 eV (11% of the latter layer's calculated gap) under the median of 2 laboratories' measurements. At the nitride's K centre (a dangling bond on Si with three N behind it), HSE06 had the neutral's spin on that Si, as measured, at 6 of 6 sites, and the measured negative U at 2 of 6 sites (with no value at 1). The mean of its two levels was 1.22 eV too low (27% of the gap). This is no independent check. "], "members": [{"member": "C", "note": "At mid-gap HSE06 has the charge +1 when bare, and +2 with the passivant. In HSE06's charge +2 and +1 the passivant isn't bonded to C293, as it is in the rest. A level between the two sorts moves the passivant, which may have a barrier.", "HSE06": 3.54, "HISS": 3.58, "r²SCAN": 3.37}, {"member": "Ca", "note": "At mid-gap HSE06 has the charge −1 when bare, and 0 with the passivant.", "HSE06": 3.72, "HISS": 3.77, "r²SCAN": 3.58}, {"member": "Fe", "note": "With the passivant: In charge −1 the atoms ended in different forms in HSE06 and r²SCAN, so part of their difference is one of structure.", "HSE06": 2.45, "HISS": 2.83, "r²SCAN": 2.22}, {"member": "Ge", "note": "At mid-gap HSE06 has the charge +1 when bare, and +2 with the passivant. In HSE06's charge +2 and +1 the passivant isn't bonded to Ge293, as it is in the rest. A level between the two sorts moves the passivant, which may have a barrier.", "HSE06": 1.57, "HISS": 1.65, "r²SCAN": 1.46}, {"member": "Mg", "note": "At mid-gap HSE06 has the charge −1 when bare, and 0 with the passivant.", "HSE06": 3.68, "HISS": 3.74, "r²SCAN": 3.55}, {"member": "Si", "note": "At mid-gap HSE06 has the charge +1 when bare, and +2 with the passivant. In HSE06's charge +2 and +1 the passivant isn't bonded to Si293, as it is in the rest. A level between the two sorts moves the passivant, which may have a barrier.", "HSE06": 1.74, "HISS": 1.82, "r²SCAN": 1.62}, {"member": "Zn", "note": "At mid-gap HSE06 has the charge −1 when bare, and 0 with the passivant.", "HSE06": 3.7, "HISS": 3.76, "r²SCAN": 3.56}], "agreement": {"margin": 0.05, "all methods": {"on_each_member's_sign": {"agree": 7, "disagree": 0}, "on_each_pair's_order": {"agree": 18, "disagree": 0, "too_close_to_tell": 3}}, "HISS against HSE06": {"on_each_member's_sign": {"agree": 7, "disagree": 0}, "on_each_pair's_order": {"agree": 18, "disagree": 0, "too_close_to_tell": 3}, "mean_difference": 0.107, "mean_absolute_difference_as_percent_of_the_mean_size": 3.7, "mean_absolute_difference_in_changes_between_members_as_percent_of_their_mean_size": 9.5}, "r²SCAN against HSE06": {"on_each_member's_sign": {"agree": 7, "disagree": 0}, "on_each_pair's_order": {"agree": 18, "disagree": 0, "too_close_to_tell": 3}, "mean_difference": -0.149, "mean_absolute_difference_as_percent_of_the_mean_size": 5.1, "mean_absolute_difference_in_changes_between_members_as_percent_of_their_mean_size": 4.1}}}, {"quantity": "the energy that passivation takes up, in eV, with atoms exchanged with their elements and the Fermi level at mid-gap in GaN", "methods_and_checks": ["Plane-wave PAW DFT, with waves that fade out about a cutoff of 510 eV and end at 561, the one k-point (¼, ¼, ¼) and 0.01 eV of Gaussian smearing. The meta-GGA r²SCAN and the screened hybrid HSE06 each relaxed all the atoms, at a fixed lattice. The learned potential PET-MAD proposed the forms. Each defect is in its lowest held charge, and a group such as OH is whole unless a note says otherwise. A layer's band edges are calculated apart, in the same functional on a k-mesh, and lined up by the potential at its inner atoms. They are the bulk material's, and lack a thin layer's confinement, though a monolayer's are those of the lone sheet. A crystal's have r²SCAN's shift from spin–orbit coupling, which nothing else has, and a glass's lie in the tails of its bands. Against 10 measured activation energies of H₂'s reaction with dangling bonds and of the H's loss, with zero-point terms, HSE06 was 0.35 eV off on average (16% of their size). That missed our marks, but beat predicting no change between like cases. The others' mean misses were: HISS 0.36 eV (17%), r²SCAN 0.39 eV (18%). At the Si and Ge of a channel, its barriers counted from H₂ in the gas were on average 0.33 eV too low (21%), and its energies to free an H atom 0.48 eV too high (18%). Some of the measured barriers count from H₂ dissolved in the oxide, which could move that first error by 0.1 eV (6%) either way. Those are all in Si, SiGe, SiC or SiO₂, and no other material's, passivant's or step's energy was checked. r²SCAN's anharmonic X–H stretches were on average 2.6% from 12 measured ones, some of them on free surfaces. That failed our check, as it did no better between like cases than predicting no change. Against 10 measured levels of dangling bonds at Si and SiC under SiO₂, HSE06 was 0.58 eV off on average (28% of the gap). That failed our check, as it did no better between like cases than predicting no change. On Si its +1/0 levels were on average 0.31 eV too low (28%), and its 0/−1 levels 0.13 eV too high (12%). On SiC those of a C adatom over a second-layer C, which may not be the measured centre, were 2.01 eV too high (62%). On the hollow site, which was tried afterwards, its +1/0 level was 0.43 eV too low (13%), and its 0/−1 level 0.92 eV too high (28%). Against 46 measured levels of main-group defects in bulk crystals, placed in the middle of such stacks' channels, HSE06 gave a value for 43, and was 0.13 eV off on average (7% of the gap). That missed our marks, but beat predicting no change between like cases. Against 24 measured levels of transition metals placed likewise, HSE06 was 0.18 eV off on average (13% of the gap). That passed our check. Against 9 measured levels in insulators, which are less surely assigned, HSE06 gave a value for 7, and was 0.54 eV off on average (8% of the insulator's calculated gap), mostly too low. That missed our marks, but beat predicting no change between like cases. Against 36 measured valence offsets at insulators, HSE06 was 0.73 eV off on average (36% of their size), mostly too low. That missed our marks, but beat predicting no change between like cases. HSE06's isotropic hyperfine couplings were a median of 22% from 9 measured ones. That missed our marks, but beat predicting no change between like cases. For Si₃N₄ on the polar faces of GaN, the HSE06 barrier for holes from amorphous Si₃N₄ into GaN, at its (0001) face, is 0.10 eV (23%) over the median of 4 laboratories' measurements, which span 1.6 eV. For Si₃N₄ on the polar faces of GaN, the HSE06 barrier for holes from GaN into amorphous Si₃N₄, at its (000-1) face, is 0.51 eV (11% of the latter layer's calculated gap) under the median of 2 laboratories' measurements. At the nitride's K centre (a dangling bond on Si with three N behind it), HSE06 had the neutral's spin on that Si, as measured, at 6 of 6 sites, and the measured negative U at 2 of 6 sites (with no value at 1). The mean of its two levels was 1.22 eV too low (27% of the gap). This is no independent check. "], "members": [{"member": "C", "note": "At mid-gap HSE06 has the charge +1 when bare, and +2 with the passivant. In HSE06's charge +2 and +1 the passivant isn't bonded to C293, as it is in the rest. A level between the two sorts moves the passivant, which may have a barrier.", "HSE06": -1.27, "HISS": -1.32, "r²SCAN": -1.04}, {"member": "Ca", "note": "At mid-gap HSE06 has the charge −1 when bare, and 0 with the passivant.", "HSE06": -1.45, "HISS": -1.51, "r²SCAN": -1.25}, {"member": "Fe", "note": "With the passivant: In charge −1 the atoms ended in different forms in HSE06 and r²SCAN, so part of their difference is one of structure.", "HSE06": -0.19, "HISS": -0.57, "r²SCAN": 0.12}, {"member": "Ge", "note": "At mid-gap HSE06 has the charge +1 when bare, and +2 with the passivant. In HSE06's charge +2 and +1 the passivant isn't bonded to Ge293, as it is in the rest. A level between the two sorts moves the passivant, which may have a barrier.", "HSE06": 0.7, "HISS": 0.61, "r²SCAN": 0.88}, {"member": "Mg", "note": "At mid-gap HSE06 has the charge −1 when bare, and 0 with the passivant.", "HSE06": -1.42, "HISS": -1.48, "r²SCAN": -1.21}, {"member": "Si", "note": "At mid-gap HSE06 has the charge +1 when bare, and +2 with the passivant. In HSE06's charge +2 and +1 the passivant isn't bonded to Si293, as it is in the rest. A level between the two sorts moves the passivant, which may have a barrier.", "HSE06": 0.53, "HISS": 0.44, "r²SCAN": 0.71}, {"member": "Zn", "note": "At mid-gap HSE06 has the charge −1 when bare, and 0 with the passivant.", "HSE06": -1.43, "HISS": -1.5, "r²SCAN": -1.23}], "agreement": {"margin": 0.05, "all methods": {"on_each_member's_sign": {"agree": 6, "disagree": 1}, "on_each_pair's_order": {"agree": 18, "disagree": 0, "too_close_to_tell": 3}}, "HISS against HSE06": {"on_each_member's_sign": {"agree": 7, "disagree": 0}, "on_each_pair's_order": {"agree": 18, "disagree": 0, "too_close_to_tell": 3}, "mean_difference": -0.114, "mean_absolute_difference_as_percent_of_the_mean_size": 11.4, "mean_absolute_difference_in_changes_between_members_as_percent_of_their_mean_size": 9.3}, "r²SCAN against HSE06": {"on_each_member's_sign": {"agree": 6, "disagree": 1}, "on_each_pair's_order": {"agree": 18, "disagree": 0, "too_close_to_tell": 3}, "mean_difference": 0.216, "mean_absolute_difference_as_percent_of_the_mean_size": 21.6, "mean_absolute_difference_in_changes_between_members_as_percent_of_their_mean_size": 4.3}}}, {"quantity": "the level +2/+1 with the passivant, in eV over the valence edge of GaN", "methods_and_checks": ["Plane-wave PAW DFT, with waves that fade out about a cutoff of 510 eV and end at 561, the one k-point (¼, ¼, ¼) and 0.01 eV of Gaussian smearing. The meta-GGA r²SCAN and the screened hybrid HSE06 each relaxed all the atoms, at a fixed lattice. The learned potential PET-MAD proposed the forms. Each defect is in its lowest held charge, and a group such as OH is whole unless a note says otherwise. A layer's band edges are calculated apart, in the same functional on a k-mesh, and lined up by the potential at its inner atoms. They are the bulk material's, and lack a thin layer's confinement, though a monolayer's are those of the lone sheet. A crystal's have r²SCAN's shift from spin–orbit coupling, which nothing else has, and a glass's lie in the tails of its bands. Against 10 measured activation energies of H₂'s reaction with dangling bonds and of the H's loss, with zero-point terms, HSE06 was 0.35 eV off on average (16% of their size). That missed our marks, but beat predicting no change between like cases. The others' mean misses were: HISS 0.36 eV (17%), r²SCAN 0.39 eV (18%). At the Si and Ge of a channel, its barriers counted from H₂ in the gas were on average 0.33 eV too low (21%), and its energies to free an H atom 0.48 eV too high (18%). Some of the measured barriers count from H₂ dissolved in the oxide, which could move that first error by 0.1 eV (6%) either way. Those are all in Si, SiGe, SiC or SiO₂, and no other material's, passivant's or step's energy was checked. r²SCAN's anharmonic X–H stretches were on average 2.6% from 12 measured ones, some of them on free surfaces. That failed our check, as it did no better between like cases than predicting no change. Against 10 measured levels of dangling bonds at Si and SiC under SiO₂, HSE06 was 0.58 eV off on average (28% of the gap). That failed our check, as it did no better between like cases than predicting no change. On Si its +1/0 levels were on average 0.31 eV too low (28%), and its 0/−1 levels 0.13 eV too high (12%). On SiC those of a C adatom over a second-layer C, which may not be the measured centre, were 2.01 eV too high (62%). On the hollow site, which was tried afterwards, its +1/0 level was 0.43 eV too low (13%), and its 0/−1 level 0.92 eV too high (28%). Against 46 measured levels of main-group defects in bulk crystals, placed in the middle of such stacks' channels, HSE06 gave a value for 43, and was 0.13 eV off on average (7% of the gap). That missed our marks, but beat predicting no change between like cases. Against 24 measured levels of transition metals placed likewise, HSE06 was 0.18 eV off on average (13% of the gap). That passed our check. Against 9 measured levels in insulators, which are less surely assigned, HSE06 gave a value for 7, and was 0.54 eV off on average (8% of the insulator's calculated gap), mostly too low. That missed our marks, but beat predicting no change between like cases. Against 36 measured valence offsets at insulators, HSE06 was 0.73 eV off on average (36% of their size), mostly too low. That missed our marks, but beat predicting no change between like cases. HSE06's isotropic hyperfine couplings were a median of 22% from 9 measured ones. That missed our marks, but beat predicting no change between like cases. For Si₃N₄ on the polar faces of GaN, the HSE06 barrier for holes from amorphous Si₃N₄ into GaN, at its (0001) face, is 0.10 eV (23%) over the median of 4 laboratories' measurements, which span 1.6 eV. For Si₃N₄ on the polar faces of GaN, the HSE06 barrier for holes from GaN into amorphous Si₃N₄, at its (000-1) face, is 0.51 eV (11% of the latter layer's calculated gap) under the median of 2 laboratories' measurements. At the nitride's K centre (a dangling bond on Si with three N behind it), HSE06 had the neutral's spin on that Si, as measured, at 6 of 6 sites, and the measured negative U at 2 of 6 sites (with no value at 1). The mean of its two levels was 1.22 eV too low (27% of the gap). This is no independent check. "], "members": [{"member": "C", "note": "In HSE06 these two charges are never the lowest together. In HSE06's charge +2 and +1 the passivant isn't bonded to C293, as it is in the rest. A level between the two sorts moves the passivant, which may have a barrier.", "HSE06": 2.2, "HISS": 2.53, "TASK": 1.84, "r²SCAN": 1.59}, {"member": "Ge", "note": "In HSE06 these two charges are never the lowest together. In HSE06's charge +2 and +1 the passivant isn't bonded to Ge293, as it is in the rest. A level between the two sorts moves the passivant, which may have a barrier.", "HSE06": 2.55, "HISS": 2.98, "TASK": 2.17, "r²SCAN": 1.91}, {"member": "Si", "note": "In HSE06's charge +2 and +1 the passivant isn't bonded to Si293, as it is in the rest. A level between the two sorts moves the passivant, which may have a barrier.", "HSE06": 2.51, "HISS": 2.95, "TASK": 2.12, "r²SCAN": 1.87}], "agreement": {"margin": 0.05, "HISS against HSE06": {"on_each_member's_sign": {"agree": 3, "disagree": 0}, "on_each_pair's_order": {"agree": 2, "disagree": 0, "too_close_to_tell": 1}, "mean_difference": 0.4, "mean_absolute_difference_as_percent_of_the_mean_size": 16.5, "mean_absolute_difference_in_changes_between_members_as_percent_of_their_mean_size": 31.4}, "TASK against HSE06": {"on_each_member's_sign": {"agree": 3, "disagree": 0}, "on_each_pair's_order": {"agree": 2, "disagree": 0, "too_close_to_tell": 1}, "mean_difference": -0.377, "mean_absolute_difference_as_percent_of_the_mean_size": 15.6, "mean_absolute_difference_in_changes_between_members_as_percent_of_their_mean_size": 8.6}, "r²SCAN against HSE06": {"on_each_member's_sign": {"agree": 3, "disagree": 0}, "on_each_pair's_order": {"agree": 2, "disagree": 0, "too_close_to_tell": 1}, "mean_difference": -0.63, "mean_absolute_difference_as_percent_of_the_mean_size": 26.0, "mean_absolute_difference_in_changes_between_members_as_percent_of_their_mean_size": 8.6}}}, {"quantity": "the level +2/0 with the passivant, in eV over the valence edge of GaN", "methods_and_checks": ["Plane-wave PAW DFT, with waves that fade out about a cutoff of 510 eV and end at 561, the one k-point (¼, ¼, ¼) and 0.01 eV of Gaussian smearing. The meta-GGA r²SCAN and the screened hybrid HSE06 each relaxed all the atoms, at a fixed lattice. The learned potential PET-MAD proposed the forms. Each defect is in its lowest held charge, and a group such as OH is whole unless a note says otherwise. A layer's band edges are calculated apart, in the same functional on a k-mesh, and lined up by the potential at its inner atoms. They are the bulk material's, and lack a thin layer's confinement, though a monolayer's are those of the lone sheet. A crystal's have r²SCAN's shift from spin–orbit coupling, which nothing else has, and a glass's lie in the tails of its bands. Against 10 measured activation energies of H₂'s reaction with dangling bonds and of the H's loss, with zero-point terms, HSE06 was 0.35 eV off on average (16% of their size). That missed our marks, but beat predicting no change between like cases. The others' mean misses were: HISS 0.36 eV (17%), r²SCAN 0.39 eV (18%). At the Si and Ge of a channel, its barriers counted from H₂ in the gas were on average 0.33 eV too low (21%), and its energies to free an H atom 0.48 eV too high (18%). Some of the measured barriers count from H₂ dissolved in the oxide, which could move that first error by 0.1 eV (6%) either way. Those are all in Si, SiGe, SiC or SiO₂, and no other material's, passivant's or step's energy was checked. r²SCAN's anharmonic X–H stretches were on average 2.6% from 12 measured ones, some of them on free surfaces. That failed our check, as it did no better between like cases than predicting no change. Against 10 measured levels of dangling bonds at Si and SiC under SiO₂, HSE06 was 0.58 eV off on average (28% of the gap). That failed our check, as it did no better between like cases than predicting no change. On Si its +1/0 levels were on average 0.31 eV too low (28%), and its 0/−1 levels 0.13 eV too high (12%). On SiC those of a C adatom over a second-layer C, which may not be the measured centre, were 2.01 eV too high (62%). On the hollow site, which was tried afterwards, its +1/0 level was 0.43 eV too low (13%), and its 0/−1 level 0.92 eV too high (28%). Against 46 measured levels of main-group defects in bulk crystals, placed in the middle of such stacks' channels, HSE06 gave a value for 43, and was 0.13 eV off on average (7% of the gap). That missed our marks, but beat predicting no change between like cases. Against 24 measured levels of transition metals placed likewise, HSE06 was 0.18 eV off on average (13% of the gap). That passed our check. Against 9 measured levels in insulators, which are less surely assigned, HSE06 gave a value for 7, and was 0.54 eV off on average (8% of the insulator's calculated gap), mostly too low. That missed our marks, but beat predicting no change between like cases. Against 36 measured valence offsets at insulators, HSE06 was 0.73 eV off on average (36% of their size), mostly too low. That missed our marks, but beat predicting no change between like cases. HSE06's isotropic hyperfine couplings were a median of 22% from 9 measured ones. That missed our marks, but beat predicting no change between like cases. For Si₃N₄ on the polar faces of GaN, the HSE06 barrier for holes from amorphous Si₃N₄ into GaN, at its (0001) face, is 0.10 eV (23%) over the median of 4 laboratories' measurements, which span 1.6 eV. For Si₃N₄ on the polar faces of GaN, the HSE06 barrier for holes from GaN into amorphous Si₃N₄, at its (000-1) face, is 0.51 eV (11% of the latter layer's calculated gap) under the median of 2 laboratories' measurements. At the nitride's K centre (a dangling bond on Si with three N behind it), HSE06 had the neutral's spin on that Si, as measured, at 6 of 6 sites, and the measured negative U at 2 of 6 sites (with no value at 1). The mean of its two levels was 1.22 eV too low (27% of the gap). This is no independent check. "], "members": [{"member": "C", "note": "In HSE06's charge +2 and +1 the passivant isn't bonded to C293, as it is in the rest. A level between the two sorts moves the passivant, which may have a barrier.", "HSE06": 2.01, "HISS": 2.37, "TASK": 1.63, "r²SCAN": 1.44}, {"member": "Ge", "note": "In HSE06's charge +2 and +1 the passivant isn't bonded to Ge293, as it is in the rest. A level between the two sorts moves the passivant, which may have a barrier.", "HSE06": 2.54, "HISS": 3.07, "TASK": 2.08, "r²SCAN": 1.92}], "agreement": {"margin": 0.05, "HISS against HSE06": {"on_each_member's_sign": {"agree": 2, "disagree": 0}, "on_each_pair's_order": {"agree": 1, "disagree": 0}, "mean_difference": 0.445, "mean_absolute_difference_as_percent_of_the_mean_size": 19.6, "mean_absolute_difference_in_changes_between_members_as_percent_of_their_mean_size": 32.1}, "TASK against HSE06": {"on_each_member's_sign": {"agree": 2, "disagree": 0}, "on_each_pair's_order": {"agree": 1, "disagree": 0}, "mean_difference": -0.42, "mean_absolute_difference_as_percent_of_the_mean_size": 18.5, "mean_absolute_difference_in_changes_between_members_as_percent_of_their_mean_size": 15.1}, "r²SCAN against HSE06": {"on_each_member's_sign": {"agree": 2, "disagree": 0}, "on_each_pair's_order": {"agree": 1, "disagree": 0}, "mean_difference": -0.595, "mean_absolute_difference_as_percent_of_the_mean_size": 26.2, "mean_absolute_difference_in_changes_between_members_as_percent_of_their_mean_size": 9.4}}}, {"quantity": "the level +1/0 with the passivant, in eV over the valence edge of GaN", "methods_and_checks": ["Plane-wave PAW DFT, with waves that fade out about a cutoff of 510 eV and end at 561, the one k-point (¼, ¼, ¼) and 0.01 eV of Gaussian smearing. The meta-GGA r²SCAN and the screened hybrid HSE06 each relaxed all the atoms, at a fixed lattice. The learned potential PET-MAD proposed the forms. Each defect is in its lowest held charge, and a group such as OH is whole unless a note says otherwise. A layer's band edges are calculated apart, in the same functional on a k-mesh, and lined up by the potential at its inner atoms. They are the bulk material's, and lack a thin layer's confinement, though a monolayer's are those of the lone sheet. A crystal's have r²SCAN's shift from spin–orbit coupling, which nothing else has, and a glass's lie in the tails of its bands. Against 10 measured activation energies of H₂'s reaction with dangling bonds and of the H's loss, with zero-point terms, HSE06 was 0.35 eV off on average (16% of their size). That missed our marks, but beat predicting no change between like cases. The others' mean misses were: HISS 0.36 eV (17%), r²SCAN 0.39 eV (18%). At the Si and Ge of a channel, its barriers counted from H₂ in the gas were on average 0.33 eV too low (21%), and its energies to free an H atom 0.48 eV too high (18%). Some of the measured barriers count from H₂ dissolved in the oxide, which could move that first error by 0.1 eV (6%) either way. Those are all in Si, SiGe, SiC or SiO₂, and no other material's, passivant's or step's energy was checked. r²SCAN's anharmonic X–H stretches were on average 2.6% from 12 measured ones, some of them on free surfaces. That failed our check, as it did no better between like cases than predicting no change. Against 10 measured levels of dangling bonds at Si and SiC under SiO₂, HSE06 was 0.58 eV off on average (28% of the gap). That failed our check, as it did no better between like cases than predicting no change. On Si its +1/0 levels were on average 0.31 eV too low (28%), and its 0/−1 levels 0.13 eV too high (12%). On SiC those of a C adatom over a second-layer C, which may not be the measured centre, were 2.01 eV too high (62%). On the hollow site, which was tried afterwards, its +1/0 level was 0.43 eV too low (13%), and its 0/−1 level 0.92 eV too high (28%). Against 46 measured levels of main-group defects in bulk crystals, placed in the middle of such stacks' channels, HSE06 gave a value for 43, and was 0.13 eV off on average (7% of the gap). That missed our marks, but beat predicting no change between like cases. Against 24 measured levels of transition metals placed likewise, HSE06 was 0.18 eV off on average (13% of the gap). That passed our check. Against 9 measured levels in insulators, which are less surely assigned, HSE06 gave a value for 7, and was 0.54 eV off on average (8% of the insulator's calculated gap), mostly too low. That missed our marks, but beat predicting no change between like cases. Against 36 measured valence offsets at insulators, HSE06 was 0.73 eV off on average (36% of their size), mostly too low. That missed our marks, but beat predicting no change between like cases. HSE06's isotropic hyperfine couplings were a median of 22% from 9 measured ones. That missed our marks, but beat predicting no change between like cases. For Si₃N₄ on the polar faces of GaN, the HSE06 barrier for holes from amorphous Si₃N₄ into GaN, at its (0001) face, is 0.10 eV (23%) over the median of 4 laboratories' measurements, which span 1.6 eV. For Si₃N₄ on the polar faces of GaN, the HSE06 barrier for holes from GaN into amorphous Si₃N₄, at its (000-1) face, is 0.51 eV (11% of the latter layer's calculated gap) under the median of 2 laboratories' measurements. At the nitride's K centre (a dangling bond on Si with three N behind it), HSE06 had the neutral's spin on that Si, as measured, at 6 of 6 sites, and the measured negative U at 2 of 6 sites (with no value at 1). The mean of its two levels was 1.22 eV too low (27% of the gap). This is no independent check. "], "members": [{"member": "C", "note": "In HSE06 these two charges are never the lowest together. In HSE06's charge +2 and +1 the passivant isn't bonded to C293, as it is in the rest. A level between the two sorts moves the passivant, which may have a barrier.", "HSE06": 1.82, "HISS": 2.22, "TASK": 1.41, "r²SCAN": 1.29}, {"member": "Fe", "note": "With the passivant: In charge −1 the atoms ended in different forms in HSE06 and r²SCAN, so part of their difference is one of structure.", "HSE06": 1.18, "HISS": 1.25, "TASK": 1.45, "r²SCAN": 0.91}, {"member": "Ge", "note": "In HSE06 these two charges are never the lowest together. In HSE06's charge +2 and +1 the passivant isn't bonded to Ge293, as it is in the rest. A level between the two sorts moves the passivant, which may have a barrier.", "HSE06": 2.53, "HISS": 3.15, "TASK": 1.99, "r²SCAN": 1.94}, {"member": "Si", "note": "In HSE06's charge +2 and +1 the passivant isn't bonded to Si293, as it is in the rest. A level between the two sorts moves the passivant, which may have a barrier.", "HSE06": 2.79, "HISS": 3.37, "TASK": 2.26, "r²SCAN": 2.22}], "agreement": {"margin": 0.05, "HISS against HSE06": {"on_each_member's_sign": {"agree": 4, "disagree": 0}, "on_each_pair's_order": {"agree": 6, "disagree": 0}, "mean_difference": 0.418, "mean_absolute_difference_as_percent_of_the_mean_size": 20.1, "mean_absolute_difference_in_changes_between_members_as_percent_of_their_mean_size": 33.0}, "TASK against HSE06": {"on_each_member's_sign": {"agree": 4, "disagree": 0}, "on_each_pair's_order": {"agree": 5, "disagree": 0, "too_close_to_tell": 1}, "mean_difference": -0.303, "mean_absolute_difference_as_percent_of_the_mean_size": 21.0, "mean_absolute_difference_in_changes_between_members_as_percent_of_their_mean_size": 46.0}, "r²SCAN against HSE06": {"on_each_member's_sign": {"agree": 4, "disagree": 0}, "on_each_pair's_order": {"agree": 6, "disagree": 0}, "mean_difference": -0.49, "mean_absolute_difference_as_percent_of_the_mean_size": 23.6, "mean_absolute_difference_in_changes_between_members_as_percent_of_their_mean_size": 18.1}}}]}